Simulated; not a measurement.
{"formula": "NiV2Se6", "space_group": "C2/m", "property": "relaxed structure and formation energy", "method": {"name": "r²SCAN+rVV10", "program": "dft", "known_error": "On layered crystals in our tests, it missed measured formation enthalpies by 0.08 eV per atom and volumes by 1.9% on average. Its competing phases and elements may have used any of our builds. Put on one zero, their energies agreed within 0.13 meV per atom in nine of ten, but about one magnetic run in fifty ended in another state."}, "notes": ["A learned potential took the relaxation's first steps, and DFT finished it. No distortion of lower symmetry was looked for, except any that an order of spins or orbitals brings, so the crystal may be unstable against one.", "The hull is built from a list of measured and predicted phases of these elements, in the same method. Most of those were relaxed by a learned potential and then loosely by DFT, which in a few left the potential's cell as it was.", "In our tests the cohesive energies of 22 transition metals missed by 0.4 eV per atom on average, and a compound carries its elements' errors in proportion.", "The states at the Fermi level are averaged over about 0.1 eV.", "A label such as Se1 counts that element's sites, in the structure's order.", "The formation energy is relative to ferromagnetic fcc Ni, bcc V and trigonal Se.", "Our list of phases has no other structure of this formula, so none was compared."], "structure": {"cell": {"a": 12.425, "b": 3.223, "c": 10.078, "beta": 117.82}, "sites": [["Ni", "2a", 0, 0, 0], ["V", "4i", 0.3261, 0, 0.713], ["Se", "4i", 0.0043, 0, 0.2312], ["Se", "4i", 0.2087, 0, 0.1236], ["Se", "4i", 0.3352, 0, 0.4587]], "relaxed_in": "r²SCAN+rVV10", "before_relaxation": {"source": "a calculated one from the Alexandria database", "space_group": "C2/m", "cell": {"a": 13.441, "b": 3.231, "c": 10.603, "beta": 122.11}, "sites": [["Ni", "2a", 0, 0, 0], ["V", "4i", 0.3282, 0, 0.7136], ["Se", "4i", 0.0089, 0, 0.2251], ["Se", "4i", 0.204, 0, 0.1306], ["Se", "4i", 0.33, 0, 0.4654]]}}, "values": {"formation_energy_eV_per_atom": -0.61, "energy_above_hull_meV_per_atom": 76, "cohesive_energy_eV_per_atom": 4.05, "band_gap_eV": 0.0, "states_at_fermi_level_per_eV_per_atom": 0.27, "unenhanced_sommerfeld_coefficient_mJ_per_K2_per_mol_of_atoms": 0.63, "density_g_per_cm3": 5.9, "volume_Å3_per_atom": 19.83, "magnetic_order": "none", "dimensions_of_bonding": 2, "is_polar": false, "nearest_neighbours_Å": {"Ni–Se": 2.29, "V–Se": 2.48}, "neighbours": {"Ni": "4 Se (2 at 2.29 and 2 at 2.31 Å) [NiSe₄ square]", "V": "7 Se at 2.48 to 2.62 Å", "Se1": "1 Ni at 2.31 Å and 2 V at 2.50 Å", "Se2": "1 Ni at 2.29 Å, 2 V at 2.48 Å and 1 Se at 2.99 Å", "Se3": "3 V (2 at 2.52 and 1 at 2.62 Å) and 3 Se (1 at 2.99 and 2 at 3.07 Å)"}, "shortest_distances_of_other_pairs_Å": {"Ni–V": 3.13, "Ni–Ni": 3.22, "V–V": 3.22}, "lowest_mixture_of_other_formulas": [{"formula": "V5Se8", "space_group": "C2/m", "share_of_atoms": 0.498, "formation_energy_eV_per_atom": -0.987, "structure_is_from": "the Materials Project"}, {"formula": "NiSe2", "space_group": "Pa-3", "share_of_atoms": 0.333, "formation_energy_eV_per_atom": -0.346, "structure_is_from": "the Materials Project"}, {"formula": "V2Se9", "space_group": "C2/c", "share_of_atoms": 0.169, "formation_energy_eV_per_atom": -0.471, "structure_is_from": "the Materials Project"}], "energy_above_that_mixture_meV_per_atom": 76}, "notes_on_the_results": {"notes": ["Through its 4 Se, Ni shares edges with 4 V. Through its 7 Se, V shares faces with 2 V, and edges with 2 Ni and 2 V.", "The strongest bonds, judged by their lengths, form layers, and the shortest contact between those is Se–Se at 3.50 Å.", "No lower state came from starting with parallel or opposed spins.", "It has no gap, as the valence and conduction bands overlap, by at least 0.50 eV."]}, "run_times": {"relaxation_and_ground_state": ["The learned potential PET-OMat, first guess at the structure, which DFT may not use (9 atoms): 10 s on 4 vCPUs (AMD EPYC).", "r²SCAN+rVV10 single point, 4 runs (9 atoms): from 13 s (225 k-points, light settings) to 18 s (54 k-points, spin-polarised) on 4 vCPUs (AMD EPYC), summing to 59 s.", "r²SCAN+rVV10 single point, 15 runs (light settings): from 7 s (9 atoms, 270 k-points) to 33 s (18 atoms, 144 k-points, spin-polarised) on 16 vCPUs (AMD EPYC), summing to 4.6 min.", "r²SCAN+rVV10 relaxation, 4 runs (9 atoms): from 11 s (225 k-points, 2 steps) to 38 s (225 k-points, spin-polarised, 8 steps) on 16 vCPUs (AMD EPYC), summing to 94 s.", "r²SCAN+rVV10 single point with band energies, 4 runs (9 atoms, 288 k-points): from 9 s (bands at 30 k-points) to 38 s (bands at 1,215 k-points) on 16 vCPUs (AMD EPYC), summing to 78 s.", "Together these used 2.1 vCPU-hours."]}}